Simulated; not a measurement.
{"formula": "Mn3Nb(PO4)6", "space_group": "R3", "property": "electric field gradients and quadrupole couplings", "method": {"name": "r²SCAN+U (U = 1.7 eV on Mn)", "program": "dft", "known_error": "In our tests on 74 crystals, none a known magnet or with a U, 83 quadrupole couplings lay typically 10% from the measured ones, but small ones can be far off, and in four salts with nearly degenerate d orbitals Fe's Mössbauer splittings were mostly 1.6 to 3 times too large."}, "notes": ["The gradients are for atoms at rest. Vzz is the tensor's principal value of largest size. A coupling is the size of eQVzz/h, for the isotope's tabulated quadrupole moment Q (Stone, IAEA, INDC(NDS)-0833, 2021). A site's number counts its element's sites in the structure's order.", "The gradients are those of the magnetic state, whose order, uneven filling of the orbitals or slight distortion can give a site a gradient or an asymmetry that the structure's symmetry forbids. Where it makes a site's atoms differ, the largest is given. An NQR line leaves out the hyperfine field of that order, which would split it.", "The remaining notes are on the crystal's structure and ground state.", "r²SCAN+U can choose the wrong magnetic order, or give one to a crystal that really has none."], "caution": "Some of these results are doubtful; see the notes after them.", "structure": {"cell": {"a": 8.211, "c": 21.699}, "sites": [["Mn", "3a", 0, 0, 0], ["Mn", "3a", 0, 0, 0.2115], ["Mn", "3a", 0, 0, 0.5069], ["Nb", "3a", 0, 0, 0.7205], ["P", "9b", 0.0046, 0.2909, 0.606], ["P", "9b", 0.0137, 0.7289, 0.1104], ["O", "9b", 0.018, 0.821, 0.0489], ["O", "9b", 0.0247, 0.1905, 0.9461], ["O", "9b", 0.0784, 0.2177, 0.2606], ["O", "9b", 0.0825, 0.218, 0.5551], ["O", "9b", 0.1432, 0.4722, 0.3334], ["O", "9b", 0.1497, 0.6887, 0.4374], ["O", "9b", 0.1946, 0.7383, 0.829], ["O", "9b", 0.2107, 0.763, 0.1231]], "relaxed_in": "r²SCAN+U (U = 1.7 eV on Mn)", "starting_structure": "a calculated one from the Alexandria database"}, "values": {"sites": {"Mn1": {"Vzz_1e21_V_per_m2": -0.3, "asymmetry": 0.0, "isotope": "55Mn", "quadrupole_coupling_size_MHz": 2.37, "highest_NQR_line_MHz": 0.71}, "Mn2": {"Vzz_1e21_V_per_m2": 0.02}, "Mn3": {"Vzz_1e21_V_per_m2": 0.3, "asymmetry": 0.0, "isotope": "55Mn", "quadrupole_coupling_size_MHz": 2.4, "highest_NQR_line_MHz": 0.721}, "Nb": {"Vzz_1e21_V_per_m2": 0.04, "asymmetry": 0.0, "Vzz_axis": "along c", "isotope": "93Nb", "quadrupole_coupling_size_MHz": 0.34, "highest_NQR_line_MHz": 0.057}, "P1": {"Vzz_1e21_V_per_m2": 1.53, "asymmetry": 0.22}, "P2": {"Vzz_1e21_V_per_m2": -1.57, "asymmetry": 0.57}, "O1": {"Vzz_1e21_V_per_m2": 11.7, "asymmetry": 0.23, "isotope": "17O", "quadrupole_coupling_size_MHz": 7.22, "highest_NQR_line_MHz": 2.14}, "O2": {"Vzz_1e21_V_per_m2": 11.0, "asymmetry": 0.3, "isotope": "17O", "quadrupole_coupling_size_MHz": 6.81, "highest_NQR_line_MHz": 2.01}, "O3": {"Vzz_1e21_V_per_m2": 10.7, "asymmetry": 0.14, "isotope": "17O", "quadrupole_coupling_size_MHz": 6.62, "highest_NQR_line_MHz": 1.98}, "O4": {"Vzz_1e21_V_per_m2": 11.0, "asymmetry": 0.49, "isotope": "17O", "quadrupole_coupling_size_MHz": 6.82, "highest_NQR_line_MHz": 1.96}, "O5": {"Vzz_1e21_V_per_m2": 9.2, "asymmetry": 0.15, "isotope": "17O", "quadrupole_coupling_size_MHz": 5.69, "highest_NQR_line_MHz": 1.7}, "O6": {"Vzz_1e21_V_per_m2": 8.85, "asymmetry": 0.15, "isotope": "17O", "quadrupole_coupling_size_MHz": 5.48, "highest_NQR_line_MHz": 1.64}, "O7": {"Vzz_1e21_V_per_m2": 10.5, "asymmetry": 0.24, "isotope": "17O", "quadrupole_coupling_size_MHz": 6.48, "highest_NQR_line_MHz": 1.92}, "O8": {"Vzz_1e21_V_per_m2": 10.8, "asymmetry": 0.37, "isotope": "17O", "quadrupole_coupling_size_MHz": 6.68, "highest_NQR_line_MHz": 1.96}}}, "ground_state": {"method": "r²SCAN+U", "program": "dft", "energy_above_hull_meV_per_atom": 44, "magnetic_order": "ferrimagnetic", "kind_of_order_is_decided_in_this_method": false}, "notes_on_the_results": {"notes": ["By Löwdin's projections, Nb's d orbitals hold 2.88 electrons, and dxy + dx²−y² − (dxz + dyz)/2 − dz² is +0.01, with z along the axis of Vzz. These counts move charge from anions to cations, so they compare only between sites with like neighbours, and to about 0.03 electron. A positive imbalance makes Vzz more positive, but uneven p orbitals, which aren't counted, often outweigh it.", "At Mn1, Mn2, Mn3, P1, P2, O1, O2, O3, O4, O5, O6, O7 and O8, a coarser mesh of k-points may change the gradient by up to a quarter, or by 0.04 × 10²¹ V/m² where it is small.", "At Mn2 the asymmetry comes out as 0.00, and 55Mn's coupling and highest NQR line as 0.124 and 0.037 MHz. Only Vzz is given as a value, and it shows only that the gradient is near zero, since in a metal so small a one may be mostly the k-mesh's noise.", "The remaining notes are on the crystal's structure and ground state.", "The magnetic order is undecided, since the lowest states are too close to rank with confidence.", "The electrons with a U may settle in several states, and this is the lowest that a search found in this cell.", "The ground state's Fermi level lies less than 0.1 eV below a gap of about 1.8 eV, with 1 hole between them for every 34 atoms. A functional without exact exchange, or a high symmetry, can spread out a carrier that the real crystal traps.", "The crystal comes out as a metal with its U, which suits insulators: a U favours moments, and an order of charges or orbitals that would open a gap can be missed."]}, "run_times": {"this_property": ["r²SCAN+U single point with electric field gradients, 2 runs (34 atoms, spin-polarised): 1.7 min (5×5×5 k-mesh) and 3.3 min (320 k-points) on 16 vCPUs (AMD EPYC).", "r²SCAN+U single point (34 atoms, 6×6×6 k-mesh, spin-polarised): 3.0 min on 16 vCPUs (AMD EPYC).", "Together these used 2.2 vCPU-hours."]}}